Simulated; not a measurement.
{"formula": "Ti2SeS3", "space_group": "Pm", "property": "optical response and colour of a metal", "method": {"name": "r²SCAN+rVV10", "program": "dft", "known_error": "In our tests on 21 metals, its reflectance near 633 nm missed the measured one by 4 percentage points in the median, but by 19 to 28 in copper, TiN and AuAl₂, and in an earlier test by 38 in VN."}, "notes": ["The spectrum is that of independent particles, without local fields or spin–orbit coupling. The free electrons' damping isn't calculated, but taken as 0.1 eV. The transitions between bands are smeared by 0.1 eV, and their lifetimes, which would smooth peaks and dips, are left out.", "A reflectance is a flat surface's at normal incidence, and the colour is that of its mirror reflection in daylight. They and ε are means over polarisations. The film is free-standing and has that mean ε, and the sunlight is AM1.5G. The sphere is far smaller than the wavelength, and a value for a range is a mean over photon energy. The dip is the lowest clear local minimum from 390 to 750 nm, and its place is only rough.", "Local fields would change ε most for light polarised perpendicular to its layers."], "caution": "The crystal's structure or ground state is in some doubt; see the notes after the results.", "structure": {"cell": {"a": 5.964, "b": 3.441, "c": 5.858, "beta": 89.93}, "sites": [["Ti", "1a", 0, 0, 0], ["Ti", "1b", 0.493, 0.5, 0.004], ["Se", "1a", 0.6635, 0, 0.7318], ["S", "1a", 0.3299, 0, 0.2382], ["S", "1b", 0.1631, 0.5, 0.7607], ["S", "1b", 0.8285, 0.5, 0.2339]], "relaxed_in": "r²SCAN+rVV10", "starting_structure": "a calculated one from the Open Quantum Materials Database"}, "values": {"unscreened_plasma_energy_of_free_electrons_eV": null, "polarisation_of_plasmon_and_onset": "none, as they are those of the mean ε", "lowest_plasmon_eV": null, "interband_onset_eV": null, "reflectance_percent": {"450 nm": 24, "550 nm": 43, "633 nm": 47, "650 nm": 46}, "permittivity_at_633_nm": {"ε1": 3.1, "ε2": 18}, "dip_in_reflectance": {"wavelength_nm": 440, "reflectance_percent": 24}, "interband_ε2": {"0.5 eV": 5.7, "0.75 eV": 9.9, "1 eV": 9.8, "1.25 eV": 12, "1.5 eV": 17, "2 eV": 17, "3 eV": 5.2, "5 eV": 9.6}, "colour_CIELAB": {"L*": 71, "a*": 0, "b*": 21, "C*": 21}, "sunlight_absorbed_by_an_opaque_piece_percent": 59, "daylight_through_a_10_nm_film_percent": 41, "width_of_hyperbolic_range_eV": 0.0, "absorption_of_a_small_sphere_in_water_um2_per_um3": {"400 to 700 nm": 16, "700 to 1350 nm": 3.5}, "mean_interband_ε2_from_800_to_2500_nm": 11}, "ground_state": {"method": "r²SCAN+rVV10", "program": "dft", "energy_above_hull_meV_per_atom": 2, "magnetic_order": "none"}, "notes_on_the_results": {"notes": ["In this method it is a semimetal, whose few free carriers depend on how the Fermi level is smeared. Their plasma energy comes out about 0.6 eV (0.8 along b, 0.7 along a and 0.2 along c), which is too rough to count as a value, and the plasmon gets none either.", "Up to 8 eV, the mean ε₂ of the transitions between bands has local peaks of 19 at 1.7 eV and 12 at 4.4 eV. It is already over 1 at 0.3 eV, the lowest energy that is looked at, so no onset is given.", "At 633 nm, by axis, ε is −0.83 + 25i along a, 3.8 + 21i along b and 6.3 + 7.0i along c. Depending on the polarisation, the reflectance runs from 30 to 58%, a contrast of 28 points.", "Between 0.5 and 5 eV, a small sphere of it in water absorbs with its most prominent peak at 2.48 eV, where its cross-section for each volume is 24 μm² per μm³ and ε is −0.04 + 7.1i for the polarisation that absorbs most. By 5 eV that cross-section has risen further, to 52. The sphere's plasmon needs ε₁ near −3.5 and a small ε₂.", "From 4.65 eV to 5.21 eV, ε₁ is negative for one polarisation and positive for another, and that is the widest of several such stretches. But to count as hyperbolic it has to be larger in size than ε₂ in both, and no such range is 0.05 eV wide. Within that stretch it comes nearest at 4.89 eV, where ε is −1.9 + 9.7i at 16° from a and 1.9 + 10i at 16° from c.", "The remaining notes are on the crystal's structure and ground state.", "The ground state's bands, in r²SCAN+rVV10, touch or overlap only slightly, and that functional can close a real gap."]}, "run_times": {"this_property": ["r²SCAN+rVV10 single point with independent-particle optics (6 atoms, 504 k-points, 46 empty bands, k·p interpolation between the k-points): 44 min on 4 vCPUs (AMD EPYC)."]}}